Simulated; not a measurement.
{"formula": "BiAlO3", "space_group": "Pcca", "property": "Seebeck coefficient against doping and temperature", "of": {"carriers": "electrons"}, "method": {"name": "Boltzmann equation at a constant relaxation time, on r²SCAN's bands with spin–orbit coupling", "program": "The DFT code and BoltzTraP2 26.3.1", "known_error": "In our only tests with gaps over 1 eV in r²SCAN, on three oxides and TiCoSb, whose gaps reach 2.2 eV, it fell short of all 14 measured coefficients, typically by a third. Our checks add no k-points between the lines that a note describes, so a value can occasionally be off by several times what they show, above all where many bands cross near an edge, as in a supercell."}, "notes": ["Each mass is that of one parabolic band with as many electrons and the same conductivity or Seebeck coefficient.", "The values without an axis are for grains of all orientations side by side.", "While one sign of carrier conducts, the coefficient depends on how the relaxation time changes with energy, and not on its length. The second set of values has scattering in proportion to the density of states, which in doped crystals missed measurements by more, nearly always falling short, and sometimes had the wrong sign.", "The highest power factor is sought among the dopings of 10¹⁷ to 10²¹ per cm³ that give the coefficient the carriers' own sign, and leave the Fermi level within 0.5 eV of the gap.", "Doping only moves the Fermi level in the static crystal's bands, which is crude at 10²¹ per cm³. Phonon drag and polarons are left out, and whether the crystal can be so doped or so heated isn't calculated.", "The remaining notes are on the crystal's structure and ground state.", "With spin–orbit coupling a gap in r²SCAN is usually too narrow, so it needn't be nearer the real one than the gap without."], "caution": "Some of these results are doubtful; see the notes after them.", "structure": {"cell": {"a": 5.335, "b": 5.052, "c": 9.905}, "sites": [["Bi", "4d", 0.25, 0, 0.1094], ["Al", "4e", 0.25, 0.5, 0.3536], ["O", "4c", 0, 0.3842, 0.25], ["O", "8f", 0.1091, 0.2356, 0.9443]], "relaxed_in": "r²SCAN", "starting_structure": "a guess, made by putting other elements into another crystal's structure, and relaxing or resizing it with learned potentials"}, "values": {"net_doping_per_cm3": [1e+18, 1e+19, 1e+20, 1e+21], "seebeck_coefficient_microvolt_per_K": {"300 K": [-386, -197, -61, null], "600 K": [-478, -283, -114, null], "900 K": [-533, -336, -156, null]}, "seebeck_coefficient_with_scattering_by_density_of_states_microvolt_per_K": {"300 K": [-339, -154, -34, null], "600 K": [-426, -232, -70, null], "900 K": [-476, -280, -102, null]}, "seebeck_coefficient_by_axis_microvolt_per_K": {"a": {"300 K": [-387, -198, -62, null], "600 K": [-479, -284, -116, null], "900 K": [-536, -339, -160, null]}, "b": {"300 K": [-384, -195, -58, null], "600 K": [-473, -278, -108, null], "900 K": [-524, -327, -144, null]}, "c": {"300 K": [-388, -199, -63, null], "600 K": [-481, -286, -118, null], "900 K": [-538, -342, -162, null]}}, "conductivity_over_relaxation_time_1e18_per_ohm_m_s": {"300 K": [0.062, 0.62, 5.6, null], "600 K": [0.059, 0.58, 5.4, null], "900 K": [0.055, 0.54, 5.0, null]}, "conductivity_over_relaxation_time_by_axis_1e18_per_ohm_m_s": {"a": {"300 K": [0.061, 0.6, 5.5, null], "600 K": [0.058, 0.57, 5.3, null], "900 K": [0.054, 0.54, 5.0, null]}, "b": {"300 K": [0.063, 0.62, 5.4, null], "600 K": [0.058, 0.57, 5.1, null], "900 K": [0.052, 0.51, 4.6, null]}, "c": {"300 K": [0.064, 0.63, 5.9, null], "600 K": [0.061, 0.6, 5.7, null], "900 K": [0.058, 0.57, 5.4, null]}}, "fermi_level_above_the_conduction_band_bottom_eV": {"300 K": [-0.05, 0.02, 0.17, null], "600 K": [-0.16, -0.03, 0.15, null], "900 K": [-0.29, -0.1, 0.12, null]}, "conductivity_mass_in_electron_masses": {"300 K": [0.45, 0.46, 0.5, null], "600 K": [0.48, 0.48, 0.53, null], "900 K": [0.52, 0.52, 0.56, null]}, "seebeck_mass_in_electron_masses": {"300 K": [0.43, 0.44, 0.45, null], "600 K": [0.44, 0.44, 0.46, null], "900 K": [0.45, 0.45, 0.46, null]}, "highest_power_factor_over_relaxation_time_1e10_W_per_m_K2_s": {"300 K": 2.7, "600 K": 7.1, "900 K": 12}, "doping_at_that_power_factor_per_cm3": {"300 K": 2e+19, "600 K": 7e+19, "900 K": 1e+20}, "seebeck_coefficient_at_that_power_factor_microvolt_per_K": {"300 K": -135, "600 K": -138, "900 K": -143}, "gap_of_these_bands_eV": 2.57}, "ground_state": {"method": "r²SCAN", "program": "dft", "energy_above_hull_meV_per_atom": 46, "magnetic_order": "none"}, "notes_on_the_results": {"notes": ["The bands have a gap of 2.57 eV, against a gap of 2.82 eV without spin–orbit coupling.", "Within 0.3 eV of their bottom, the conduction bands have minima at the zone-boundary point k = (0, 0.5, 0) (one valley). Here k is in the reciprocal axes of the conventional cell. Valleys with a barrier of under 15 meV between them count as one. Where two bands cross, the interpolation can make the crossing look like a valley.", "The sums count the calculated bands' states within 1.2 eV of the band edges, with BoltzTraP2's limit on the Fermi function's argument (fd._FD_XMAX) set to 60. For the second set, our script finds the mean squared velocity at each energy in bins of 0.005 meV, on up to eight randomly shifted k-meshes.", "BoltzTraP2 interpolated the bands from 499 k-points that symmetry leaves distinct, and misses further points near the edges by about 1 meV. The crystal's lattice planes lie up to 9.9 Å apart, so each k-point near a band edge was put on a line of 12 across the zone, at right angles to those planes. As a check, the sums were repeated with lines of half as many, and with a Fourier series that is smoother from one line to the next, each time with other random shifts. That changes the given tables of Seebeck coefficients and conductivities by 5% or less, with a coefficient's size taken as at least 86 μV/K and at most 500.", "A null Seebeck coefficient at one doping is where the Fermi level would lie over 0.5 eV beyond the gap, which wasn't calculated.", "The remaining notes are on the crystal's structure and ground state.", "Without spin–orbit coupling, a wide gap in r²SCAN of an oxide of Bi is typically within about 10% of the measured edge of absorption."]}, "run_times": {"this_property": ["r²SCAN+SOC single point with band energies, 3 runs (20 atoms, 36 k-points): from 13 s (bands at 36 k-points) to 36 s (bands at 57 k-points) on 16 vCPUs, summing to 79 s.", "r²SCAN+SOC single point with band energies, 2 runs (20 atoms, 36 k-points, bands at 158 k-points): 39 s to 2.4 min each on 16 vCPUs (Intel Xeon).", "BoltzTraP2, band interpolation and Boltzmann transport, 3 runs (20 atoms, 8 bands): from 16 s to 27 s (both of those: 499 irreducible k-points) on 4 vCPUs (AMD EPYC), summing to 62 s.", "BoltzTraP2, band interpolation and search for valleys (20 atoms, 8 bands, 189 irreducible k-points): 2 s on 4 vCPUs (AMD EPYC).", "Together these used 74 vCPU-minutes."]}}